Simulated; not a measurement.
{"formula": "HoIrIn", "space_group": "P-62m", "property": "surface energy and work function", "of": {"face": "(1 0 -1 0)", "termination": "Ho, with Ir at 0.46 Å beneath it as cut"}, "method": {"name": "r²SCAN on a slab", "program": "our DFT code", "known_error": "In our r²SCAN tests, work functions were 0.2 eV too low on average and up to 0.7 (37 faces of 16 crystals), and five elements' mean surface energies within 21% of measurement; compounds' are untested."}, "notes": ["The surface stress is rough: in our test on one face of a metal, it went from 0.8 to 1.9 N/m with the mesh and the thickness.", "The cut breaks 13.7 Ho–In (3.19 Å), 13.7 Ho–Ir (2.99 Å) and 6.8 Ir–In (2.81 Å) bonds per nm², for the two new faces together.", "The slab is bare and stoichiometric. A learned potential (PET-OMat) chose its cut and starting positions, from which r²SCAN relaxed it. A reconstruction may have been missed, and no other thickness was tried.", "The values leave out spin–orbit coupling.", "The remaining notes are on the crystal's structure and ground state.", "Ho is calculated as trivalent, with its 4f electrons held in the core, so their moment and levels are left out. Its PAW file is pslibrary's, regenerated with an added f projector that was set by agreement with VASP.", "The ground state's values with spin–orbit coupling are our DFT code's without it, plus the changes that VASP finds in r²SCAN, since our DFT code can't add it with our PAW files that hold 4f electrons in the core."], "structure": {"cell": {"a": 7.432, "c": 3.932}, "sites": [["Ho", "3f", 0.4057, 0, 0], ["Ir", "1a", 0, 0, 0], ["Ir", "2d", "1/3", "2/3", 0.5], ["In", "3g", 0.7432, 0, 0.5]], "relaxed_in": "r²SCAN", "starting_structure": "a calculated one from the Materials Project", "slab": {"atoms": 18, "thickness_A": 12.9, "surface_cell": {"a": 3.93, "b": 7.43, "gamma": 90.0}}}, "values": {"surface_energy_J_per_m2": 1.41, "work_function_eV": 3.33, "tensile_surface_stress_averaged_over_directions_N_per_m": 0.5, "outer_atoms_move_out_from_slab_middle_A": {"Ho": -0.23}}, "ground_state": {"method": "r²SCAN", "program": "our DFT code", "energy_above_hull_meV_per_atom": 0, "magnetic_order_without_4f_moments": "none"}, "run_times": {"this_property": ["The learned potential PET-OMat, first guess at the structure, which DFT may not use (9 atoms): 7 s on 4 vCPUs (AMD EPYC).", "The learned potential PET-OMat, screening and relaxations of candidate slabs, 3 runs (at most 112 atoms): from 30 s (1 face) to 4.0 min (11 faces) on 16 vCPUs (AMD EPYC), summing to 5.5 min.", "Our DFT code, r²SCAN relaxation in a fixed cell, 3 runs (cell with vacuum, 5 steps): from 30 s (18 atoms, 50 k-points) to 73 s (36 atoms, 25 k-points) on 16 vCPUs (AMD EPYC), summing to 2.2 min.", "Our DFT code, r²SCAN single point, 3 runs (cell with vacuum): from 35 s (27 atoms, 64 k-points) to 67 s (36 atoms, 49 k-points) on 16 vCPUs (AMD EPYC), summing to 2.4 min.", "Our DFT code, r²SCAN single point, 3 runs (9 atoms): from 37 s (1,088 k-points) to 2.3 min (1,232 k-points) on 4 vCPUs (AMD EPYC), summing to 5.3 min.", "Together these used 3.1 vCPU-hours.", "These runs were for 3 cuts of its faces together."]}}